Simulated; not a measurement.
{"formula": "La5Pb3", "space_group": "P6_3/mcm", "property": "magnetic moments under pressure", "method": {"name": "r²SCAN, from cells of slightly less and more volume with the shape and atoms relaxed, at 0 K", "program": "dft", "known_error": "In our tests of r²SCAN on three strongly magnetic metals, the net moment's fall with pressure was within 12% of the measured one in two of them, but three times too small in YFe₂, and in 29 crystals whose d ln m/d ln V was 1 or more, another meta-GGA found no magnetic order in half, and typically differed by a factor of two in the rest."}, "notes": ["The values leave out spin–orbit coupling.", "The remaining notes are on the crystal's structure and ground state.", "r²SCAN can give a metal moments that are too large, or that the real one lacks, and can choose the wrong order."], "values": {"log_moment_slope_with_log_volume": 0.48, "hydrostatic_bulk_modulus_GPa": 45.5}, "structure": {"cell": {"a": 9.717, "c": 6.962}, "sites": [["La", "4d", "1/3", "2/3", 0], ["La", "6g", 0.2611, 0, 0.25], ["Pb", "6g", 0.6175, 0, 0.25]], "relaxed_in": "r²SCAN", "starting_structure": "a calculated one from the Materials Project"}, "ground_state": {"method": "r²SCAN", "program": "dft", "energy_above_hull_meV_per_atom": 0, "magnetic_order": "ferromagnetic"}, "notes_on_the_results": {"notes": ["With 2% less and more volume (steps of 0.02 in ln V), and the shape and atoms relaxed, in the same magnetic order, the pressure changes by +0.94 and −0.88 GPa, which is a bulk modulus of 45.5 GPa. Each 1% of volume changes a by 0.26% and c by 0.48%.", "The integral of the spin density's size, which is 0.43 μB per atom, changes by −1.03% when squeezed and by +0.89% when stretched, so d ln m/d ln V is 0.48. The net moment changes by −0.017 and +0.012 μB per formula unit."]}, "run_times": {"this_property": ["r²SCAN relaxation in a fixed cell, 7 runs (16 atoms, 175 k-points, spin-polarised): from 38 s to 54 s (both of those: 2 steps) on 16 vCPUs (AMD EPYC), summing to 5.7 min."]}}